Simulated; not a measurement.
{"formula": "C4H6O6Zn", "space_group": "P2_1/c", "property": "Seebeck coefficient against doping and temperature", "of": {"carriers": "holes"}, "method": {"name": "Boltzmann equation at a constant relaxation time, on HSE06's bands with spin–orbit coupling, as our own script fitted them to its levels and r²SCAN's", "program": "The DFT code and BoltzTraP2 26.3.1", "known_error": "In our only tests with gaps over 1 eV in r²SCAN, on three oxides and TiCoSb, whose gaps reach 2.2 eV, it fell short of all 14 measured coefficients, typically by a third."}, "notes": ["BoltzTraP2 interpolated the bands from 631 k-points that symmetry leaves distinct, and misses further points near the edges by about 2 meV.", "Each mass is that of one parabolic band with as many holes and the same conductivity or Seebeck coefficient.", "While one sign of carrier conducts, the coefficient depends on how the relaxation time changes with energy, and not on its length. The second set of values has scattering in proportion to the density of states, which in doped crystals missed measurements by more, nearly always falling short, and sometimes had the wrong sign.", "The highest power factor is sought among the dopings of 10¹⁷ to 10²¹ per cm³ that give the coefficient the carriers' own sign, and leave the Fermi level within 0.5 eV of the gap.", "Doping only moves the Fermi level in the static crystal's bands, which is crude at 10²¹ per cm³. Phonon drag and polarons are left out, and whether the crystal can be so doped or so heated isn't calculated.", "The remaining notes are on the crystal's structure and ground state.", "The gap in r²SCAN+rVV10 is typically 20 to 30% too narrow, by our tests."], "caution": "Some of these results are doubtful; see the notes after them.", "structure": {"cell": {"a": 3.319, "b": 10.155, "c": 8.812, "beta": 95.94}, "sites": [["Zn", "2a", 0, 0, 0], ["H", "4e", 0.1684, 0.1308, 0.5645], ["H", "4e", 0.4478, 0.2084, 0.9231], ["H", "4e", 0.5248, 0.6773, 0.3923], ["C", "4e", 0.0854, 0.0558, 0.4794], ["C", "4e", 0.1627, 0.0804, 0.3191], ["O", "4e", 0.0524, 0.5084, 0.7234], ["O", "4e", 0.335, 0.1869, 0.288], ["O", "4e", 0.502, 0.1396, 0.0051]], "relaxed_in": "r²SCAN+rVV10", "starting_structure": "a measured one from the Crystallography Open Database"}, "values": {"seebeck_coefficient_microvolt_per_K": null}, "ground_state": {"method": "r²SCAN+rVV10", "program": "dft", "energy_above_hull_meV_per_atom": 121, "magnetic_order": "none"}, "notes_on_the_results": {"notes": ["The fit to HSE06's levels misses by more than our check allows. So the figures are only a guide, and aren't counted as this crystal's values.", "The bands are r²SCAN's, corrected by a fit to HSE06's own levels at 62 k-points. Near the edges the fit misses a point that is left out of it by about 48 meV, on average.", "The bands have a gap of 4.13 eV, against a gap of 3.21 eV in r²SCAN with spin–orbit coupling.", "Within 0.3 eV of their top, the valence bands have maxima at the zone-boundary point k = (0, 0, 0.5) (one valley, shared by 2 bands) and at a point near k = (0.14, 0.28, −0.37) (4 valleys, 0.26 eV lower). Here k is in the reciprocal axes of the conventional cell. Near the valence band's top the fit misses one of HSE06's own levels by 219 meV, so a valley there may be only the fit's, and the holes' masses and coefficients may be well off. Valleys with a barrier of under 15 meV between them count as one.", "The values without an axis are for grains of all orientations side by side. In so low a symmetry the axes are the conductivity's principal ones, which are found anew at each doping and temperature. It can conduct under 5% as well along the second and along the third as it does at best, so the coefficient there is of little use."]}, "run_times": {"this_property": ["r²SCAN single point (34 atoms, 40 k-points): 14 s on 4 vCPUs (AMD EPYC).", "r²SCAN single point (34 atoms, 132 k-points): 10 s on 16 vCPUs (AMD EPYC).", "r²SCAN single point with band energies, 3 runs (34 atoms, 40 k-points): from 9 s (bands at 46 k-points) to 12 s (bands at 30 k-points) on 16 vCPUs (AMD EPYC), summing to 31 s.", "r²SCAN+SOC single point with band energies, 11 runs (34 atoms, 40 k-points): from 17 s (bands at 16 k-points) to 54 s (bands at 84 k-points) on 16 vCPUs (AMD EPYC), summing to 7.0 min.", "Gaussian-process model of a hybrid's correction to the bands, 5 runs: 1 to 5 s each on 4 vCPUs (Intel Xeon), summing to 15 s.", "HSE06+SOC single point with band energies, 4 runs (34 atoms, 12 k-points, light settings): from 1.8 min (bands at 12 k-points) to 2.2 min (bands at 18 k-points) on 16 vCPUs (AMD EPYC), summing to 8.0 min.", "BoltzTraP2, band interpolation and Boltzmann transport (34 atoms, 12 bands, 631 irreducible k-points): 21 s on 4 vCPUs (Intel Xeon).", "BoltzTraP2, band interpolation and search for valleys (34 atoms, 12 bands, 631 irreducible k-points): 16 s on 4 vCPUs (Intel Xeon).", "Together these used 4.2 vCPU-hours."]}}